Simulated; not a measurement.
{"film": "amorphous In–Zn oxide (In:Zn = 1:3)", "defect": "two H in an oxygen vacancy", "method": "Plane-wave PAW DFT in our DFT code, at the one k-point (¼, ¼, ¼) and at the film's own fixed lattice. r²SCAN found the structures, with the middle of a smooth cutoff at 330 eV in the searches and then at 540 eV. HSE06, DD-PBE0 and HISS are single points at those structures, at 510 eV. DD-PBE0 has 1/ε∞ = 0.252 of exact exchange, by the film's calculated ε∞, and HISS is a double range-separated hybrid. An even number of electrons was relaxed without spin, and then tested for a lower magnetic state in r²SCAN, but in the hybrids only at saddles with a narrow gap. \"HSE06, relaxed\" is no single point, but has each structure converged again in HSE06. At each charge DFT relaxed starting structures about the site, and for a full shell that stayed there a learned potential proposed more. The lowest form at the site was taken, which needn't be the lowest in the cell. Where hops were searched, it then settled, step by step, into any lower minimum that it reaches with its electrons kept, either over less than 0.2 eV or, if that minimum is no hop away, by a way no higher than its lowest hop. Values are for the settled form unless they say otherwise. At charge 0 only forms with both H on metals were searched, and others may lie lower. At +2, which was searched less widely, the pair is H₂, or one H on metal with a hydroxyl near it. A formation energy has the Fermi level at the conduction edge, counts O from ½O₂ and H from ½H₂ at rest, and has Kumagai and Oba's correction for a charge's images. A level (q/q′) is the Fermi level at which those charges tie. Levels are counted from the same method's conduction edge in the perfect cell, with its atoms at rest, so a negative one is in the gap and a positive one in the band. A hop moves an O or H by over 1.5 Å to another site, or changes what an H is bonded to. It keeps any trapped electrons at every minimum and saddle on its way, and in r²SCAN has a barrier back of at least 0.15 eV. Its barrier is r²SCAN's highest saddle over the start, with no zero-point energy or correction for images. Where it has several, those within 0.1 eV of that one were tested too, and some lower ones, as where its prefactor is large. Its rate adds the waiting time over any of them that lengthens the wait by a quarter or more in some method. An untested one may still be the slowest. A rate is along that one way, and counts no time in any minimum but the start. A hop's end may fall further. A single hop may be undone, so these aren't the activation energies of diffusion. Rates are from harmonic transition-state theory with quantum modes and no thermal expansion, times Skodje and Truhlar's tunnelling factor for a parabolic barrier. A prefactor is one saddle's rate divided by exp(−barrier/kT), so it includes the zero-point energy, which the barrier leaves out. Every method's rate has r²SCAN's prefactor, in which any other mode within 15 cm⁻¹ of zero counts as 15. A site that has no such form, as one that traps nothing, has no value. A hop is a site's lowest of its sort in r²SCAN, even where the defect would sooner ionise. A site has no value where none of that sort was converged, and may have none where its search suggests a lower one, so those that have one needn't be typical. Nor has it one in a method in which the hop is shallow, with a filled level at its start or a counted saddle over the conduction edge or within 0.3 eV of it. Two sites of a cell that give the same values, as where they lead to one form, count once. Each quantity is over the sites that have it in all the methods shown, and a method that lacks over a fifth of its sites isn't shown. Sites are grouped by the metals about the vacant site, the hydroxyl's O or the hydride, and for a level about the O that was taken out.", "film's_making": "The film is modelled by 7 cubic, periodic and stoichiometric cells of 153 atoms, with no surface and no hydrogen of their own. A learned potential cooled each from a melt, at 30 K/ps from 1,900 to 700 K, at no pressure. Most compositions were cooled more slowly, but those like this one then tend to crystallise. 3 more of this film's cells were dropped for beginning to crystallise. r²SCAN relaxed the cells to zero pressure, though a cube keeps a shear stress of about 1 GPa, and aged them: it put a vacancy (neutral, and +2) or a proton at each O, or a hydride beside each metal atom, relaxed, undid that and relaxed again, and kept any form that was over 0.04 eV lower with no O–O or metal–metal bond. A wider search can still find lower ones. A sputtered or ALD film isn't made so, and its structure may differ.", "known_errors": {"levels": "At 34 sites r²SCAN's search was repeated with twice the effort and another seed. Of their 60 forms, 49 kept their energy within 0.05 eV. Seven came out lower, by up to 0.4 eV (about 30% of r²SCAN's gap), and four higher, by up to 0.75. Forms in five compositions were relaxed again in cells eight times as large, in r²SCAN at the lower cutoff and with no new search. Some bare vacancies then gave their electrons to the band, and fell by 0.4 to 1.5 eV (30% of r²SCAN's gap or more), so the small cell can hold forms that a film wouldn't. They were all three neutral ones whose filled level lay within 0.3 eV of the conduction edge, three of 13 from there to 0.7, and seven of nine at +1 within 0.6, but none of 13 deeper forms. With electrons kept at the defect, 39 levels moved by 0.05 eV (root mean square; 4% of that gap), and 81 formation energies by 0.06, but 20 others, in which more than five atoms move over 0.5 Å, by 0.18 (15%). At the same structures, 16 r²SCAN levels differed in VASP by 0.04 eV, and 40 formation energies by 0.07 (root mean squares; 3 and 5% of the gap). From each method's conduction edge, 29 levels lay on average 0.57 eV higher in r²SCAN than in the RPA with G₀W₀'s edge, and 0.40 higher in HSE06 (19 and 14% of G₀W₀'s gap). DD-PBE0's and HISS's differed from the RPA's by 2 and 5% of it (root mean squares), though their gaps are 17% wider.", "hops": "At 34 sites r²SCAN's search was repeated with twice the effort and another seed. Of their 50 lowest barriers, 37 stayed within 0.05 eV. The rest moved by a median of 24%, and three several-fold, mostly as the defect began in another form. At the full cutoff and with opposite finite differences, 12 hops' r²SCAN prefactors moved by 0.08 of a decade (root mean square; 20%), but the harmonic approximation itself wasn't tested. Converged again in cells eight times as large, in r²SCAN at the lower cutoff, 61 barriers moved by 0.10 eV (root mean square; 12% of their mean), and most where the defect rearranges the film widely. Nine more had saddles whose filled level lay over r²SCAN's conduction edge or within 0.3 eV of it, and at least four of those ionised. Even with their electrons kept at the defect, the nine fell by 25% on average (17% in HSE06 at those structures), and two by over 75%. At the same structures, 31 r²SCAN barriers differed in VASP by 0.05 eV (root mean square; 6%). Against the RPA at the same structures, 36 barriers of defects with H were on average 12% lower in r²SCAN, and 7 to 8% in HSE06 and DD-PBE0, while HISS's scattered by 12%. For 24 of bare vacancies, the root mean square difference was 5% in HSE06 and DD-PBE0, 10% in r²SCAN and 14% in HISS."}, "lab_check": {"levels": "We found no measured thermodynamic level or formation energy of this defect in an amorphous film, so those and their trends with composition are unchecked. HSE06's gap of amorphous InGaZnO₄ is 21% under measured ones, and DD-PBE0's and HISS's are 8 to 9% over.", "hops": "We found no measured barrier or rate that is known to be this defect's, so these values are unchecked. Models of films' anneals and transistors' drift that were built on like calculations have missed their tests against measurements."}, "density_g/cm³": 6.03, "sites": "7 in 7 cells, each chosen at random, apart from its cell's others", "of_which_are_in_a_lower_form_of_their_cell,_to_which_the_defect_led,_and_needn't_be_typical": 1, "mean_gap_eV": {"r²SCAN": 0.94, "HSE06": 2.05, "DD-PBE0": 2.76, "HISS": 2.93, "HSE06, relaxed": 2.1}, "sites_that_trap_no_further_electrons_in_r²SCAN,_which_alone_searched_them": 0, "other_sites_by_their_stable_charge_at_the_conduction_edge,_before_any_hop": {"r²SCAN": {"+2": 7}, "HSE06": {"+2": 7}, "DD-PBE0": {"+2": 7}, "HISS": {"+2": 7}, "HSE06, relaxed": {"+2": 7}}, "sites_whose_lowest_way_out_found_in_r²SCAN_is_to_ionise,_by_charge": {"0": 1}, "the level (+2/0) from the conduction edge, in eV": {"sites": 7, "mean": {"r²SCAN": 0.96, "HSE06": 0.8, "DD-PBE0": 0.49, "HISS": 0.47, "HSE06, relaxed": 0.78}, "standard_deviation": {"r²SCAN": 0.2, "HSE06": 0.19, "DD-PBE0": 0.19, "HISS": 0.18, "HSE06, relaxed": 0.18}, "least": {"r²SCAN": 0.66, "HSE06": 0.53, "DD-PBE0": 0.22, "HISS": 0.23, "HSE06, relaxed": 0.51}, "most": {"r²SCAN": 1.24, "HSE06": 1.04, "DD-PBE0": 0.73, "HISS": 0.68, "HSE06, relaxed": 1.01}}, "the level (+2/0) from the conduction edge once each charge has made the most downhill of its lowest few hops, if any, in eV": {"sites": 7, "mean": {"r²SCAN": 0.88, "HSE06": 0.73, "DD-PBE0": 0.41, "HISS": 0.38, "HSE06, relaxed": 0.7}, "standard_deviation": {"r²SCAN": 0.12, "HSE06": 0.11, "DD-PBE0": 0.11, "HISS": 0.1, "HSE06, relaxed": 0.1}, "least": {"r²SCAN": 0.66, "HSE06": 0.53, "DD-PBE0": 0.22, "HISS": 0.23, "HSE06, relaxed": 0.51}, "most": {"r²SCAN": 1.01, "HSE06": 0.84, "DD-PBE0": 0.53, "HISS": 0.5, "HSE06, relaxed": 0.82}}, "the formation energy at charge +2, in eV": {"sites": 7, "mean": {"r²SCAN": 1.9, "HSE06": 2.12, "DD-PBE0": 2.74, "HISS": 3.0, "HSE06, relaxed": 2.16}, "standard_deviation": {"r²SCAN": 0.42, "HSE06": 0.4, "DD-PBE0": 0.4, "HISS": 0.4, "HSE06, relaxed": 0.39}, "least": {"r²SCAN": 1.28, "HSE06": 1.68, "DD-PBE0": 2.29, "HISS": 2.44, "HSE06, relaxed": 1.72}, "most": {"r²SCAN": 2.59, "HSE06": 2.81, "DD-PBE0": 3.44, "HISS": 3.67, "HSE06, relaxed": 2.85}}, "the formation energy at charge 0, in eV": {"sites": 7, "mean": {"r²SCAN": 3.82, "HSE06": 3.73, "DD-PBE0": 3.72, "HISS": 3.94, "HSE06, relaxed": 3.72}, "standard_deviation": {"r²SCAN": 0.29, "HSE06": 0.29, "DD-PBE0": 0.29, "HISS": 0.32, "HSE06, relaxed": 0.28}, "least": {"r²SCAN": 3.36, "HSE06": 3.27, "DD-PBE0": 3.27, "HISS": 3.48, "HSE06, relaxed": 3.28}, "most": {"r²SCAN": 4.2, "HSE06": 4.11, "DD-PBE0": 4.11, "HISS": 4.32, "HSE06, relaxed": 4.1}}, "the energy of filling the same site's vacancy from H₂, from charge 0 to 0, for each H and with electrons at the conduction edge, in eV": {"sites": 6, "mean": {"r²SCAN": 0.16, "HSE06": 0.2, "DD-PBE0": 0.18, "HISS": 0.06, "HSE06, relaxed": 0.2}, "standard_deviation": {"r²SCAN": 0.24, "HSE06": 0.24, "DD-PBE0": 0.24, "HISS": 0.25, "HSE06, relaxed": 0.24}, "least": {"r²SCAN": -0.09, "HSE06": -0.05, "DD-PBE0": -0.06, "HISS": -0.22, "HSE06, relaxed": -0.04}, "most": {"r²SCAN": 0.52, "HSE06": 0.58, "DD-PBE0": 0.57, "HISS": 0.49, "HSE06, relaxed": 0.58}}, "the energy of filling the same site's vacancy from H₂, from charge +2 to 0, for each H and with electrons at the conduction edge, in eV": {"sites": 5, "mean": {"r²SCAN": 0.65, "HSE06": 0.49, "DD-PBE0": 0.17, "HISS": 0.08, "HSE06, relaxed": 0.48}, "standard_deviation": {"r²SCAN": 0.36, "HSE06": 0.34, "DD-PBE0": 0.34, "HISS": 0.35, "HSE06, relaxed": 0.34}, "least": {"r²SCAN": 0.24, "HSE06": 0.1, "DD-PBE0": -0.22, "HISS": -0.3, "HSE06, relaxed": 0.09}, "most": {"r²SCAN": 1.0, "HSE06": 0.84, "DD-PBE0": 0.52, "HISS": 0.44, "HSE06, relaxed": 0.83}}, "the barrier of the lowest hop found at charge 0 (H moves among the metals), in eV": {"sites": 5, "mean": {"r²SCAN": 0.54, "HSE06": 0.51, "DD-PBE0": 0.51, "HISS": 0.48, "HSE06, relaxed": 0.51}, "standard_deviation": {"r²SCAN": 0.1, "HSE06": 0.13, "DD-PBE0": 0.13, "HISS": 0.16, "HSE06, relaxed": 0.12}, "least": {"r²SCAN": 0.38, "HSE06": 0.36, "DD-PBE0": 0.35, "HISS": 0.35, "HSE06, relaxed": 0.36}, "most": {"r²SCAN": 0.63, "HSE06": 0.65, "DD-PBE0": 0.65, "HISS": 0.68, "HSE06, relaxed": 0.64}}, "log10 of the rate per second of the lowest hop found at charge 0 (H moves among the metals), at 100 °C": {"sites": 4, "mean": {"r²SCAN": 6.0, "HSE06": 6.5, "DD-PBE0": 6.5, "HISS": 6.9, "HSE06, relaxed": 6.5}, "standard_deviation": {"r²SCAN": 0.9, "HSE06": 0.8, "DD-PBE0": 0.8, "HISS": 1.1, "HSE06, relaxed": 0.7}}, "log10 of the rate per second of the lowest hop found at charge 0 (H moves among the metals), at 250 °C": {"sites": 4, "mean": {"r²SCAN": 8.0, "HSE06": 8.4, "DD-PBE0": 8.4, "HISS": 8.7, "HSE06, relaxed": 8.4}, "standard_deviation": {"r²SCAN": 0.6, "HSE06": 0.4, "DD-PBE0": 0.4, "HISS": 0.5, "HSE06, relaxed": 0.4}}, "log10 of the rate per second of the lowest hop found at charge 0 (H moves among the metals), at 400 °C": {"sites": 4, "mean": {"r²SCAN": 9.1, "HSE06": 9.4, "DD-PBE0": 9.4, "HISS": 9.6, "HSE06, relaxed": 9.4}, "standard_deviation": {"r²SCAN": 0.5, "HSE06": 0.3, "DD-PBE0": 0.3, "HISS": 0.2, "HSE06, relaxed": 0.3}}, "the barrier of the lowest hop found at charge 0 (from two H on metals to H₂), in eV": {"sites": 5, "mean": {"HSE06": 1.29, "DD-PBE0": 1.31, "HISS": 1.46, "HSE06, relaxed": 1.29}, "standard_deviation": {"HSE06": 0.41, "DD-PBE0": 0.42, "HISS": 0.5, "HSE06, relaxed": 0.41}, "least": {"HSE06": 0.67, "DD-PBE0": 0.67, "HISS": 0.67, "HSE06, relaxed": 0.67}, "most": {"HSE06": 1.76, "DD-PBE0": 1.79, "HISS": 1.96, "HSE06, relaxed": 1.76}, "note": "In r²SCAN the defect would probably ionise first at 1 of them, and the hop is shallow at 5 of them, where a larger cell would probably lower its barrier."}, "log10 of the rate per second of the lowest hop found at charge 0 (from two H on metals to H₂), at 100 °C": {"sites": 5, "mean": {"HSE06": -2.8, "DD-PBE0": -3.1, "HISS": -5.1, "HSE06, relaxed": -2.8}, "standard_deviation": {"HSE06": 5.1, "DD-PBE0": 5.2, "HISS": 6.2, "HSE06, relaxed": 5.0}}, "log10 of the rate per second of the lowest hop found at charge 0 (from two H on metals to H₂), at 250 °C": {"sites": 5, "mean": {"HSE06": 1.8, "DD-PBE0": 1.6, "HISS": 0.1, "HSE06, relaxed": 1.8}, "standard_deviation": {"HSE06": 3.6, "DD-PBE0": 3.7, "HISS": 4.3, "HSE06, relaxed": 3.6}}, "log10 of the rate per second of the lowest hop found at charge 0 (from two H on metals to H₂), at 400 °C": {"sites": 5, "mean": {"HSE06": 4.4, "DD-PBE0": 4.2, "HISS": 3.1, "HSE06, relaxed": 4.4}, "standard_deviation": {"HSE06": 2.8, "DD-PBE0": 2.8, "HISS": 3.3, "HSE06, relaxed": 2.7}}}